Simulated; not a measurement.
{"step": "WO2Cl2* + H* → WO2Cl* + HCl*", "face": "W(110)", "about": "Part of a network of reactions for the thermal atomic layer deposition of W on itself. The slab was cut from the crystal at rev-vdW-DF2's lattice (a = 3.172 Å), and is 6.7 Å thick, with its lowest 50% of atoms held. In rev-vdW-DF2's tests of this slab with Cl, CO and an adatom, a finer k-mesh than the energies' moved an energy of adsorption by up to 0.04 eV (2.1%), a wider cell (where the site was the same) by 0.010 eV (0.5%), and more held layers by 0.02 eV (0.8%), where the percentages are of those energies' mean size.", "method": "Plane-wave PAW DFT in our DFT code. rev-vdW-DF2 made the structures and vibrations, from starts that learned potentials proposed, and r²SCAN+rVV10, optB88-vdW and RPBE are single points on those structures. optB88-vdW is close kin to rev-vdW-DF2, so their agreement shows little, and RPBE has no dispersion, so it binds large fragments too weakly. A star marks what is adsorbed. Each fragment is alone in its cell on a clean face, where a film that grows is crowded and rough. Energies are electronic, with no zero-point energy unless they say so. The slab is W64, with its lowest 32 atoms held, in a cell of 1.14 nm² by 22.5 Å, with a dipole correction. Its k-mesh is 3×3 for structures and 3×3 for energies, which are extrapolated from a Gaussian smearing of 0.2 eV. Each energy had a search for lower electronic states. rev-vdW-DF2's also tested for a magnet, and the other methods have spin only where it found one. Wavenumbers are with the slab held still, so by the reduced mass the stretch of a bond to one of its atoms is too low, by up to about half where that atom is much the lighter. Reactants and products are each at their lowest found, and apart, from runs that aren't among those timed here. For a metal complex that any cycle doses, a whole silane, H2, O2, O3 and N2O, that is only among the forms in which it lands from the gas. Atoms count as bonded within 1.22 times the sum of their covalent radii plus 0.1 Å, and hollows of different stacking aren't told apart.", "search": "The learned potential PET-MAD began 36 scans and 80 guesses with the bonds half made, and refined the lowest. DFT tried 1 of the lowest paths, and a lower one may exist. Moves between sites and conformers are taken to be faster than the step. One calculator jumped between all these structures, which is the likely cause of any warning on its trajectory's energy.", "known_errors": ["Against 15 barriers of small molecules on Ru, Rh, Ir and NiAl, derived from measurements (three are those of functionals that match molecular beams, one of them RPBE), the mean absolute error was 0.41 eV (46% of the mean size) in rev-vdW-DF2, 0.50 (55%) in r²SCAN+rVV10, 0.35 (39%) in optB88-vdW and 0.16 (18%) in RPBE. On average rev-vdW-DF2 put the 7 from the gas 0.56 eV (77%) too low, the 5 splittings on the surface 0.29 eV (31%) too low and the 3 recombinations 0.28 eV (22%) too high. In rev-vdW-DF2, 29 differences between them of over 0.2 eV (0.87 on average) were 58% off, and 86% had the right sign. So rev-vdW-DF2 missed our pass mark (0.2 eV and 25%, with differences under 50% off and 85% right in sign). RPBE met it. Trends between faces are barely tested. No measured case had a halogen, a precursor or a large ligand, or was on Mo or a silicide.", "In all 26 whole reactions that were checked against tabulated enthalpies (of metal halides, carbonyls and RuO₄), all four methods put the way from the gaseous precursor to the film too far uphill, by a mean 1.6 to 1.9 eV a molecule (47% to 57% of the mean size). Their spread doesn't show this error, and how it's shared among the steps is unknown.", "A random 162 steps were searched again on PET-MAD alone, about three times as hard and from another seed. In rev-vdW-DF2 its top was over 0.1 eV lower (about 14% of a typical barrier) in 24, and that much higher in 11. Only 10 of the lower ones were converged saddles that lead to the products, and those were at most 0.5 eV lower.", "As a test of the program alone, VASP made r²SCAN+rVV10 single points on the same structures for 1099 steps of smaller fragments without spin. Its barriers differed from our DFT code's by a mean 0.004 eV (0.6% of their mean size), and by at most 0.03."], "outcome": "On the lowest proposed path DFT found no saddle, and its products relaxed straight back to the reactants. The path may rise further, so the barrier is a lower bound for it. The top is no stationary point: DFT relaxed it with its reacting coordinates held where PET-MAD's path was highest, and with springs on any other bond within the adsorbate that was about to part.", "reaction_energy_eV": {"rev-vdW-DF2": 1.7, "r²SCAN+rVV10": 1.86, "optB88-vdW": 1.71, "RPBE": 1.4, "range": "0.46 eV, 28% of their mean size (0.16 eV without RPBE)", "signs": "agree"}, "in_rev-vdW-DF2": {"apart": {"WO2Cl2*": "W to 3 W; Cl to 1 W; Cl to 2 W; O to 1 W (×2)", "H*": "H to 3 W", "WO2Cl*": "W to 4 W; O to 1 W; O to 3 W", "HCl*": "Cl to 1 W"}, "along_the_path": {"before": {"eV_against_the_top_on_the_structures_mesh": -2.33, "parting_W1–Cl2_Å": 3.24, "forming_Cl2–H6_Å": 3.24, "bonded": "W to 4 W; Cl to 3 W; Cl to 1 W; O to 1 W (×2); H to 3 W"}, "top": {"eV_against_the_top_on_the_structures_mesh": 0.0, "parting_W1–Cl2_Å": 4.41, "forming_Cl2–H6_Å": 1.3, "bonded": "W to 4 W; Cl to 1 W (×2); O to 1 W (×2)"}}, "at_the_top": {"bonds_to_the_slab_Å": {"W1–W(s)": [2.65, 2.7, 2.86, 3.1], "Cl2–W(s)": [2.82], "Cl3–W(s)": [2.65], "O4–W(s)": [2.04], "O5–W(s)": [1.99]}, "own_bonds_Å": {"W1–Cl3": 2.41, "W1–O4": 1.85, "W1–O5": 1.86, "Cl2–H6": 1.3}, "bader_charge_e": -1.29, "bader_charges_e": {"W1": 1.35, "Cl2": -0.32, "Cl3": -0.6, "O4": -1.02, "O5": -0.97, "H6": 0.27}, "work_function_eV": {"clean": 5.02, "with_it": 4.75}, "d_band_centre_of_the_bonded_atoms_when_clean_eV": 0.0, "largest_move_of_a_slab_atom_Å": 0.2, "wavenumbers_cm-1": "366i 310i 46 72 79 81 91 93 129 162 187 255 296 379 457 668 693 2549", "structure_Å": "W1 0.00 0.00 2.11; Cl2 -4.20 -1.18 2.77; Cl3 1.68 -1.61 2.75; O4 -1.59 0.94 2.22; O5 1.21 1.41 2.08; H6 -5.08 -0.31 2.37; W(s) -0.81 -1.41 -0.04; W(s) -1.75 1.20 0.20; W(s) 1.92 -1.39 0.12; W(s) 1.12 1.29 0.10; W(s) -3.54 -1.39 0.04"}}, "doubts": ["Some of these results are doubtful; see the notes after them."], "notes_on_the_results": {"doubts": ["WO2Cl2* has a pose 0.30 eV lower in rev-vdW-DF2 that counts as broken, though its W–Cl distance is only 3.27 Å, so its energy depends on where a bond is taken to end."]}, "run_times": ["a search for a fragment's poses with the learned potential PET-MAD (69 atoms): 701 s on 16 vCPUs (Intel Xeon).", "a search for a step's saddles with the learned potential PET-MAD (70 atoms): 1,642 s on 16 vCPUs (Intel Xeon).", "rev-vdW-DF2 search for a saddle and its ends in our DFT code, with the learned potential PET-MAD choosing the steps (70 atoms): 1,372 s on 16 vCPUs (Intel Xeon).", "rev-vdW-DF2 relaxation of a slab in our DFT code (64 atoms): 78 s on 16 vCPUs (Intel Xeon).", "rev-vdW-DF2 single point on a slab in our DFT code, with a search for lower electronic states, 3 runs (64 to 70 atoms): 35 to 337 s each on 16 vCPUs (AMD EPYC).", "r²SCAN+rVV10 single point on a slab in our DFT code, with a search for lower electronic states, 2 runs (64 to 70 atoms): 125 to 196 s each on 16 vCPUs (AMD EPYC, Intel Xeon).", "optB88-vdW single point on a slab in our DFT code, with a search for lower electronic states, 2 runs (64 to 70 atoms): 65 to 75 s each on 16 vCPUs (AMD EPYC, Intel Xeon).", "RPBE single point on a slab in our DFT code, with a search for lower electronic states, 2 runs (64 to 70 atoms): 36 to 76 s each on 16 vCPUs (AMD EPYC, Intel Xeon).", "rev-vdW-DF2 force constants of an adsorbate by finite differences in our DFT code (70 atoms): 1,744 s on 16 vCPUs (Intel Xeon)."]}